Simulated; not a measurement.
{"formula": "Pr2Fe17C3", "space_group": "R-3m", "property": "plasma frequency and Fermi velocity", "method": {"name": "r²SCAN", "program": "Our DFT code and BoltzTraP2 26.3.1", "known_error": "In our tests on 28 metals, its plasma frequencies missed the measured ones by 13% in the median and were mostly too high, most of all in the magnets Fe and FeSn, at 1.7 and 2.6 times the measured."}, "notes": ["BoltzTraP2 interpolated the bands from 1794 irreducible k-points. The sums over the Fermi surface are at 300 K, without spin–orbit coupling. The plasma frequency is Drude's, unscreened. All electrons are taken to have one mean free path λ, which isn't calculated. Correlations that make electrons heavier are left out.", "These are the figures of the magnetic order that is given, and can change much with that order.", "The remaining notes are on the crystal's structure and ground state.", "Pr is calculated as trivalent, with its 4f electrons held in the core, so their moment and levels are left out. Its PAW file is pslibrary's, regenerated with an added f projector that was set by agreement with VASP.", "r²SCAN puts the magnetic metals Cr, Fe and Co too low in energy beside many of their compounds, so one that has been made can seem unstable, most of all where that element is among its competing phases.", "r²SCAN can give a metal moments that are too large, or that the real one lacks, and can choose the wrong order."], "structure": {"cell": {"a": 8.857, "c": 12.535}, "sites": [["Pr", "6c", 0, 0, 0.3445], ["Fe", "6c", 0, 0, 0.0949], ["Fe", "9d", 0.5, 0, 0.5], ["Fe", "18f", 0.2841, 0, 0], ["Fe", "18h", 0.1608, 0.8392, 0.179], ["C", "9e", 0.5, 0, 0]], "relaxed_in": "r²SCAN", "starting_structure": "a calculated one from the Materials Project"}, "values": {"plasma_frequency_eV": 2.12, "rms_fermi_velocity_1e5_m_per_s": 2.23, "resistivity_times_mean_free_path_1e-16_ohm_m2": 26.7, "lowest_plasma_frequency_eV": 2.0, "highest_plasma_frequency_eV": 2.33, "resistivity_times_mean_free_path_along_best_axis_1e-16_ohm_m2": 23.1, "resistivity_times_mean_free_path_along_worst_axis_1e-16_ohm_m2": 29.0, "spin_polarisation_of_current_percent": 44}, "ground_state": {"method": "r²SCAN", "program": "our DFT code", "energy_above_hull_meV_per_atom": 70, "magnetic_order_without_4f_moments": "ferromagnetic"}, "notes_on_the_results": {"notes": ["The plasma frequency is 2.00 eV in the ab plane and 2.33 along c, with a root mean square of 2.12.", "The resistivity times λ is 29.0 × 10⁻¹⁶ Ω m² in the ab plane and 23.1 along c, with a harmonic mean of 26.7.", "The mean plasma frequency is 1.80 eV for the majority spin and 1.12 eV for the minority spin, which add in squares. In these sums the two spins have 0.29 and 0.15 states per eV and atom, with root-mean-square velocities of 2.33 and 2.03 × 10⁵ m/s. With one relaxation time, the current's spin polarisation is 44%, in favour of the majority spin."]}, "run_times": {"this_property": ["Our DFT code, r²SCAN single point with band energies, 25 runs (22 atoms, 400 k-points, spin-polarised): from 37 s (bands at 44 k-points) to 2.1 min (bands at 160 k-points) on 16 vCPUs (AMD EPYC), summing to 33 min.", "BoltzTraP2, band interpolation and Boltzmann transport, 5 runs (22 atoms, 19 bands): from 5 s (44 irreducible k-points) to 28 s (1,794 irreducible k-points) on 4 vCPUs (AMD EPYC), summing to 53 s.", "Together these used 8.8 vCPU-hours."]}}